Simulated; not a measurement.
{"material": "amorphous SiO₂/largely crystalline HfO₂ with an oxide layer of 75% P and 25% Pa", "family": "dipole layers between amorphous silica and largely crystalline hafnia", "design": {"dopant": "P", "codopant": "Pa", "share": 25}, "added_cations_1e14_per_cm2": {"P": 5.44, "Pa": 1.81}, "method": "Learned potentials made this structure. NEP89 quenched the two films, and PET-MAD relaxed them, and then, with every mass set to 25 u, melted the middle of the stack at 5000 K, held it at 3200 K for 4.5 ps, cooled it to 1400 K in 9 ps and then to 100 K, and relaxed it. r²SCAN at 500 eV (PAW, Γ point, dipole correction) then relaxed it for up to 12 steps, towards 0.12 eV/Å. Atoms tagged 0 stayed where the potentials put them, and those tagged 2 moved as one body. The undoped stacks' and crystalline oxides' values were calculated beforehand in the DFT code, with the same PAW files. A threshold shift is the vacuum step of a blank, which is the same stack with a layer of HfO₂, less this stack's. In trials with P alone, no chain of bonds joined the silica to the hafnia in 3 of 16 cells. The shift of such a cell is that of two separate faces with the oxide between them, and not of a bonded gate stack.", "check_against_measurements": "This method missed its check: for six elements, differences between mean shifts were 0.32 V off, where 0.25 was allowed and predicting no change gives 0.44. That supports a large change's direction, and not its size. The other quantities are unchecked. No measured shift was compared for P. No measured shift was compared for Pa.", "limits": "There is no silicon channel, gate metal or fixed charge, and the layer was put at the interface by hand. The potentials have no explicit long-range electrostatics. PET-MAD's energies favour large dipoles more than r²SCAN's do, so it probably exaggerates differences between layers. The slab's free faces can set its gap. The melt's height is fixed by an assumed volume for each oxide, which the added thickness mostly repeats.", "note": "This is one small glass. Its step scatters from glass to glass by 0.6 to 1.2 V, depending on the layer, so only the mean of many is a prediction. A state's shares are as the DFT code divides it among the atoms, and another division would give other shares.", "zero_of_the_shifts": "The blank only adds HfO₂ to HfO₂, which should shift nothing, yet its vacuum step lies 0.26 ± 0.05 V from that of the stack with no layer, for an unknown cause. So the zero of these shifts is unsure by about that much, and those from the blank were mostly more negative than the measured ones.", "threshold_shift_of_all_cells_V": {"mean": -0.594, "standard_error": 0.094, "cells": 126, "mean_from_the_stack_with_no_layer": -0.326}, "r2SCAN": {"vacuum_step_hafnia_less_silica_eV": -0.329, "slab_gap_eV": 2.357, "highest_filled_state_shares": {"O": 0.96, "Si": 0.0, "Hf": 0.04, "Pa": 0.0, "P": 0.0}, "lowest_empty_state_shares": {"O": 0.1, "Si": 0.0, "Hf": 0.01, "Pa": 0.88, "P": 0.0}, "threshold_shift_V": -1.215, "largest_force_left_eV_per_angstrom": 0.105, "dopants": {"P": {"effective_coordination_number": 3.93, "oxygen_bond_angstrom": 1.537, "share_of_its_oxygens_on_Si": 0.22, "share_of_its_oxygens_on_Hf": 0.7}, "Pa": {"effective_coordination_number": 4.95, "oxygen_bond_angstrom": 2.181, "share_of_its_oxygens_on_Si": 0.18, "share_of_its_oxygens_on_Hf": 0.91}}, "Si_O_Si_bridges": 42, "oxygens_on_one_Si": 12, "O_O_bonds": 0}, "structure_from_the_learned_potentials": {"cell_angstrom": [10.5, 10.5, 30.0], "elements": "O Si Si Si O O O Si O O O O O O O Si O O Si Si O O Si O O Si O O Si O Si O Si O Si O O O Si O O O O O Si Si O O O Si O O O O Si O O Si O O O O O Si O Si O Si Si Si O O O O O Hf O Hf O O Hf Hf Hf Hf Hf O O O Hf O O O O Hf O Hf O O O O O O O O O O O O O Hf O Hf Hf O Hf Hf O O O O Hf Hf O O O Hf O O Hf O Hf Hf Hf O O O Hf O O O O Hf O O O O O O Pa O O O O O P O O O O O P O O O P Pa P O O P P O", "tags": "1110101001101010110001001000111010000111111011110110101010000101001110101111211111112121212222212212122212221221222111112111222111222211221221211111111111111111111111111111", "positions_angstrom": [[3.969, 9.272, 13.634], [6.675, 9.808, 10.318], [5.361, 9.087, 12.87], [6.634, 8.382, 7.411], [3.253, 4.183, 13.876], [3.826, 2.789, 8.726], [7.813, 9.156, 11.227], [9.465, 2.589, 8.179], [0.504, 2.255, 7.715], [1.396, 8.988, 14.01], [0.959, 6.074, 10.129], [0.215, 10.23, 7.673], [5.369, 9.543, 11.296], [9.564, 5.928, 5.992], [6.947, 0.906, 10.191], [0.152, 10.073, 6.037], [0.654, 2.063, 12.15], [5.412, 1.646, 14.872], [8.408, 1.641, 5.742], [4.251, 2.934, 7.187], [5.741, 6.997, 7.413], [2.296, 6.465, 14.525], [5.97, 5.375, 7.334], [7.142, 5.053, 6.27], [9.233, 2.24, 9.729], [5.689, 0.572, 6.004], [8.088, 7.968, 6.868], [10.138, 7.206, 8.302], [1.877, 1.344, 11.346], [10.029, 6.828, 14.868], [7.254, 5.004, 10.165], [8.391, 1.663, 7.377], [3.171, 3.337, 10.077], [6.766, 9.087, 8.853], [2.854, 0.858, 6.05], [1.548, 0.157, 5.378], [4.211, 0.313, 5.334], [1.522, 3.593, 10.109], [10.002, 6.688, 9.826], [7.998, 6.187, 13.508], [7.241, 3.512, 10.777], [2.366, 0.18, 12.327], [3.42, 4.865, 10.671], [4.683, 4.481, 6.887], [2.555, 10.025, 13.756], [6.432, 6.09, 12.879], [6.526, 5.929, 11.267], [1.372, 0.799, 9.894], [3.076, 2.492, 6.125], [7.916, 3.919, 17.119], [8.73, 5.68, 9.966], [6.43, 4.784, 8.77], [9.935, 7.813, 10.99], [9.149, 4.119, 7.783], [9.228, 8.908, 11.906], [2.651, 0.53, 7.66], [5.823, 7.575, 13.091], [9.586, 7.378, 6.769], [9.504, 0.503, 5.344], [8.792, 3.213, 5.344], [6.974, 1.133, 5.154], [3.283, 2.17, 11.183], [6.045, 9.573, 6.499], [7.95, 2.077, 10.718], [5.433, 1.809, 7.041], [8.686, 4.574, 6.289], [8.483, 1.773, 12.209], [9.907, 1.21, 12.746], [1.774, 4.997, 10.955], [1.196, 0.878, 8.294], [2.548, 0.534, 15.098], [10.424, 8.464, 5.871], [8.569, 2.43, 21.165], [4.65, 9.441, 18.467], [7.315, 3.479, 18.559], [4.963, 3.799, 15.124], [10.188, 1.134, 23.031], [1.234, 1.521, 19.41], [3.419, 10.374, 20.5], [1.283, 5.029, 20.824], [8.262, 7.458, 17.68], [9.974, 3.921, 20.829], [10.092, 8.71, 20.558], [6.783, 6.494, 20.699], [6.688, 4.913, 24.42], [9.779, 7.726, 18.862], [4.939, 8.865, 24.784], [5.329, 4.829, 20.487], [4.939, 7.497, 23.314], [8.838, 5.331, 17.282], [3.184, 3.662, 22.834], [6.688, 6.38, 23.025], [10.191, 3.662, 22.837], [10.187, 4.911, 24.423], [3.186, 1.133, 23.029], [4.509, 0.963, 19.412], [4.935, 3.616, 24.784], [1.44, 8.861, 24.786], [8.158, 4.91, 20.747], [10.187, 6.381, 23.029], [5.146, 2.19, 20.988], [1.44, 3.615, 24.796], [1.437, 0.804, 24.846], [8.438, 0.808, 24.845], [6.891, 6.758, 18.815], [8.434, 6.059, 24.843], [6.695, 3.66, 22.837], [4.939, 0.806, 24.838], [5.02, 7.565, 21.222], [4.938, 2.247, 23.313], [6.695, 8.91, 22.831], [9.507, 0.778, 16.228], [1.437, 7.496, 23.311], [1.437, 6.058, 24.844], [8.438, 7.498, 23.312], [1.014, 8.032, 15.656], [2.338, 4.602, 18.219], [6.348, 10.065, 13.798], [3.092, 2.462, 19.446], [1.442, 7.842, 21.171], [10.188, 10.158, 24.417], [3.286, 8.41, 20.638], [3.344, 6.757, 19.339], [1.39, 5.138, 12.539], [3.19, 6.382, 23.029], [6.69, 10.162, 24.416], [10.19, 8.911, 22.83], [5.166, 9.966, 16.059], [6.852, 3.228, 20.467], [8.423, 7.534, 21.242], [1.437, 2.249, 23.32], [8.44, 2.251, 23.318], [3.187, 10.158, 24.416], [8.443, 3.616, 24.795], [8.509, 10.064, 20.299], [6.64, 0.894, 19.253], [3.187, 4.91, 24.421], [6.691, 1.132, 23.026], [1.243, 6.444, 16.963], [4.94, 6.058, 24.846], [8.441, 8.865, 24.787], [3.283, 6.349, 17.371], [3.187, 8.91, 22.829], [0.058, 3.25, 18.964], [5.107, 7.535, 16.896], [7.579, 9.368, 18.059], [4.315, 5.053, 16.438], [8.979, 0.905, 18.248], [0.514, 4.32, 17.053], [9.201, 2.981, 16.561], [7.814, 7.651, 15.596], [3.113, 0.737, 17.617], [7.483, 0.506, 15.785], [0.972, 4.382, 14.917], [7.928, 0.047, 18.987], [1.092, 2.376, 21.163], [8.874, 8.492, 13.458], [2.983, 8.578, 16.693], [10.274, 9.429, 16.338], [3.183, 2.739, 16.099], [4.503, 8.903, 17.047], [10.076, 10.246, 12.037], [6.761, 3.9, 16.032], [0.721, 10.21, 19.802], [2.045, 5.067, 13.999], [3.152, 4.517, 20.413], [2.528, 1.428, 16.384], [9.918, 1.142, 14.334], [1.017, 1.67, 16.839], [8.654, 7.272, 14.397], [6.135, 0.358, 15.125], [5.738, 4.906, 13.638]]}, "structure_after_r2SCAN": {"cell_angstrom": [10.5, 10.5, 30.0], "elements": "O Si Si Si O O O Si O O O O O O O Si O O Si Si O O Si O O Si O O Si O Si O Si O Si O O O Si O O O O O Si Si O O O Si O O O O Si O O Si O O O O O Si O Si O Si Si Si O O O O O Hf O Hf O O Hf Hf Hf Hf Hf O O O Hf O O O O Hf O Hf O O O O O O O O O O O O O Hf O Hf Hf O Hf Hf O O O O Hf Hf O O O Hf O O Hf O Hf Hf Hf O O O Hf O O O O Hf O O O O O O Pa O O O O O P O O O O O P O O O P Pa P O O P P O", "tags": "1110101001101010110001001000111010000111111011110110101010000101001110101111211111112121212222212212122212221221222111112111222111222211221221211111111111111111111111111111", "positions_angstrom": [[3.972, 8.97, 13.521], [6.717, 9.694, 10.349], [5.371, 8.771, 12.795], [6.634, 8.382, 7.411], [3.303, 3.815, 13.657], [3.826, 2.789, 8.726], [7.853, 8.936, 11.173], [9.465, 2.589, 8.179], [0.504, 2.255, 7.715], [1.421, 8.48, 13.772], [1.018, 5.943, 10.05], [0.215, 10.23, 7.673], [5.402, 9.323, 11.258], [9.564, 5.928, 5.992], [7.008, 0.792, 10.311], [0.152, 10.073, 6.037], [0.781, 1.885, 12.208], [5.44, 1.233, 14.697], [8.408, 1.641, 5.742], [4.251, 2.934, 7.187], [5.741, 6.997, 7.413], [2.555, 6.026, 14.659], [5.97, 5.375, 7.334], [7.142, 5.053, 6.27], [9.26, 2.183, 9.716], [5.689, 0.572, 6.004], [8.088, 7.968, 6.868], [10.138, 7.206, 8.302], [1.943, 1.157, 11.336], [10.09, 6.488, 14.672], [7.304, 4.924, 10.123], [8.391, 1.663, 7.377], [3.207, 3.218, 10.127], [6.766, 9.087, 8.853], [2.854, 0.858, 6.05], [1.548, 0.157, 5.378], [4.211, 0.313, 5.334], [1.56, 3.472, 10.186], [10.064, 6.588, 9.792], [8.047, 5.939, 13.299], [7.264, 3.427, 10.722], [2.362, -0.132, 12.183], [3.472, 4.75, 10.691], [4.683, 4.481, 6.887], [2.509, 9.61, 13.572], [6.444, 5.825, 12.785], [6.518, 5.836, 11.171], [1.367, 0.734, 9.877], [3.076, 2.492, 6.125], [7.9, 3.427, 16.868], [8.791, 5.585, 9.954], [6.43, 4.784, 8.77], [10.05, 7.688, 10.966], [9.149, 4.119, 7.783], [9.279, 8.758, 11.85], [2.651, 0.53, 7.66], [5.776, 7.259, 13.077], [9.586, 7.378, 6.769], [9.504, 0.503, 5.344], [8.792, 3.213, 5.344], [6.974, 1.133, 5.154], [3.351, 1.978, 11.153], [6.045, 9.573, 6.499], [8.003, 2.008, 10.736], [5.433, 1.809, 7.041], [8.686, 4.574, 6.289], [8.591, 1.776, 12.215], [9.966, 1.07, 12.697], [1.831, 4.914, 10.943], [1.196, 0.878, 8.294], [2.431, 0.064, 14.932], [10.424, 8.464, 5.871], [8.611, 1.797, 20.828], [4.647, 8.886, 18.294], [7.222, 2.925, 18.244], [5.025, 3.358, 14.883], [10.231, 0.458, 22.692], [1.329, 0.915, 19.101], [3.241, 9.882, 20.145], [1.343, 4.418, 20.528], [8.201, 6.94, 17.45], [10.004, 3.296, 20.531], [10.12, 8.138, 20.254], [6.809, 5.869, 20.399], [6.731, 4.238, 24.08], [9.765, 7.186, 18.55], [4.982, 8.19, 24.445], [5.349, 4.197, 20.219], [4.982, 6.822, 22.974], [8.804, 4.841, 17.065], [3.227, 2.987, 22.494], [6.731, 5.705, 22.686], [10.234, 2.987, 22.498], [10.23, 4.236, 24.083], [3.229, 0.458, 22.689], [4.497, 0.443, 19.188], [4.978, 2.94, 24.445], [1.484, 8.186, 24.446], [8.182, 4.267, 20.403], [10.23, 5.706, 22.69], [5.159, 1.561, 20.762], [1.483, 2.939, 24.457], [1.48, 0.129, 24.507], [8.481, 0.132, 24.506], [6.815, 6.194, 18.523], [8.477, 5.384, 24.504], [6.738, 2.985, 22.497], [4.982, 0.13, 24.499], [5.02, 6.93, 20.884], [4.982, 1.571, 22.974], [6.738, 8.234, 22.491], [9.519, 0.406, 16.114], [1.48, 6.821, 22.972], [1.48, 5.383, 24.504], [8.482, 6.823, 22.972], [1.056, 7.684, 15.546], [2.323, 4.093, 17.828], [6.416, 9.671, 13.716], [3.184, 2.021, 19.176], [1.491, 7.264, 20.808], [10.231, 9.483, 24.078], [3.316, 7.861, 20.293], [3.367, 6.186, 18.996], [1.488, 5.112, 12.528], [3.233, 5.707, 22.69], [6.733, 9.486, 24.076], [10.233, 8.235, 22.49], [5.188, 9.588, 15.952], [6.881, 2.578, 20.18], [8.468, 6.881, 20.9], [1.48, 1.574, 22.981], [8.483, 1.575, 22.979], [3.23, 9.482, 24.076], [8.486, 2.941, 24.456], [8.497, 9.472, 20.101], [6.646, 0.37, 19.065], [3.23, 4.235, 24.081], [6.735, 0.457, 22.687], [1.187, 6.042, 16.798], [4.983, 5.383, 24.507], [8.484, 8.189, 24.448], [3.299, 5.844, 17.007], [3.23, 8.234, 22.489], [0.123, 2.699, 18.694], [5.103, 7.092, 16.574], [7.546, 8.854, 17.858], [4.477, 4.512, 16.306], [8.963, 0.403, 18.104], [0.481, 3.94, 16.902], [9.218, 2.525, 16.389], [7.856, 7.3, 15.406], [3.09, 0.266, 17.404], [7.497, 0.123, 15.705], [1.054, 4.019, 14.767], [7.926, -0.494, 18.806], [1.123, 1.72, 20.848], [8.956, 8.266, 13.378], [2.99, 8.178, 16.492], [10.349, 9.079, 16.169], [3.263, 2.242, 15.82], [4.51, 8.443, 16.84], [10.052, 10.143, 11.909], [6.857, 3.427, 15.681], [0.67, 9.632, 19.411], [2.149, 4.733, 13.934], [3.229, 4.004, 20.147], [2.532, 1.001, 16.172], [9.959, 0.823, 14.254], [1.052, 1.295, 16.666], [8.73, 6.978, 14.217], [6.169, -0.031, 15.022], [5.79, 4.565, 13.448]]}, "run_times": ["melt and quench of 2 cells with the learned potential PET-MAD, 64 runs (172 atoms): 2,131 to 17,304 s each on 4 vCPUs (AMD EPYC, Intel Xeon).", "r²SCAN relaxation, 128 runs (172 atoms): 285 to 2,963 s each on 16 vCPUs (AMD EPYC, Intel Xeon).", "HSE06 single point, 4 runs (172 atoms): 396 to 627 s each on 16 vCPUs (AMD EPYC)."]}